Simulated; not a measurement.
{"series": "Knocking Hf, kicked with one shared ligand, off amorphous HfO₂ with 6.7 OH per nm², along the normal, after a modification (4 in the cell, or 3.3 per nm²)", "what_changes": "the modifier, and with it the site", "about": "These values are gathered from the members' own records, and the series may have further members that aren't given here. A pair of members is compared in the methods that have both. The methods disagree on it if two put it in opposite orders, each by more than any stated margin, and it's otherwise too close to tell if one is within that margin. Signs are counted likewise. A percentage is null where the mean size is within the margin. Agreement between methods doesn't show that they're right.", "quantities": [{"quantity": "the least kick that takes it off, in eV", "methods_and_checks": ["Molecular dynamics in r²SCAN in VASP, on few k-points, with each threshold found to within 3%. Where surfaces are compared, each has one site, chosen for its few bonds to the host, and beside a foreign atom if any is. It needn't be the easiest site. A group's atoms all get the same velocity, and the threshold for a recoil of just one of them could be quite different. A sample was searched again in other functionals. Three thresholds in r²SCAN were checked against electron-beam damage. A threshold's largest part is the energy to free an atom, which was checked by 24 elements' cohesive energies, without zero-point or spin–orbit terms. In r²SCAN those are a mean of 0.36 eV (6%) off, and the differences between elements 0.51 eV (25%), of which 94% have the right sign. The three thresholds meet the marks that were set beforehand, and those differences miss theirs, of 20%. Neither check has a surface of this sort, so it's unchecked."], "members": [{"member": "OH replaced by Br: HfBr from atom 82, with 7 bonds to Br, Hf and O", "note": "HfBr₂(OH)₂ leaves. Its own record lists doubts.", "r²SCAN": 14.8}, {"member": "OH replaced by Cl: HfCl from atom 80, with 7 bonds to Cl, Hf and O", "note": "HfCl₂(OH)₂ leaves. Its own record lists doubts.", "r²SCAN": 13.9}]}, {"quantity": "the frozen removal energy, in eV", "methods_and_checks": ["In VASP, on few k-points. The energy to take the kicked atoms far away with every atom frozen, theirs and the slab's, as single points on the r²SCAN structure. The slab and the free atoms are each neutral, and each the lowest that a few starting spins led to. The other methods start from r²SCAN's electronic states, and only rVV10 has long-range dispersion. Nothing relaxes, so it's more than a desorption energy. It can't be measured."], "members": [{"member": "OH replaced by Br: HfBr from atom 82, with 7 bonds to Br, Hf and O", "note": "Its own record lists doubts.", "r²SCAN": 20.76, "r²SCAN+rVV10": 21.24, "PBEsol": 20.61, "RPBE": 18.03, "HSE06": 20.82}, {"member": "OH replaced by Cl: HfCl from atom 80, with 7 bonds to Cl, Hf and O", "note": "Its own record lists doubts.", "r²SCAN": 20.99, "r²SCAN+rVV10": 21.45, "PBEsol": 20.8, "RPBE": 18.29, "HSE06": 20.96}], "agreement": {"margin": 0.1, "all methods": {"on_each_member's_sign": {"agree": 2, "disagree": 0}, "on_each_pair's_order": {"agree": 1, "disagree": 0}}, "r²SCAN+rVV10 against r²SCAN": {"on_each_member's_sign": {"agree": 2, "disagree": 0}, "on_each_pair's_order": {"agree": 1, "disagree": 0}, "mean_difference": 0.47, "mean_absolute_difference_as_percent_of_the_mean_size": 2.3, "mean_absolute_difference_in_changes_between_members_as_percent_of_their_mean_size": 8.7}, "PBEsol against r²SCAN": {"on_each_member's_sign": {"agree": 2, "disagree": 0}, "on_each_pair's_order": {"agree": 1, "disagree": 0}, "mean_difference": -0.17, "mean_absolute_difference_as_percent_of_the_mean_size": 0.8, "mean_absolute_difference_in_changes_between_members_as_percent_of_their_mean_size": 17.4}, "RPBE against r²SCAN": {"on_each_member's_sign": {"agree": 2, "disagree": 0}, "on_each_pair's_order": {"agree": 1, "disagree": 0}, "mean_difference": -2.71, "mean_absolute_difference_as_percent_of_the_mean_size": 13.0, "mean_absolute_difference_in_changes_between_members_as_percent_of_their_mean_size": 13.0}, "HSE06 against r²SCAN": {"on_each_member's_sign": {"agree": 2, "disagree": 0}, "on_each_pair's_order": {"agree": 1, "disagree": 0}, "mean_difference": 0.015, "mean_absolute_difference_as_percent_of_the_mean_size": 0.2, "mean_absolute_difference_in_changes_between_members_as_percent_of_their_mean_size": 39.1}}}]}